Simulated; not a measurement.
{"formula": "Y3Rh", "space_group": "Pnma", "property": "dilute substitutional solute", "of": {"solute": "Si"}, "method": {"name": "r²SCAN supercell, relaxed in a fixed cell and corrected for its strain", "program": "dft", "known_error": "In pure non-magnetic metals, plain r²SCAN missed 22 measured heats of solution by 0.13 eV on average and up to 0.5, 32 changes of volume by 0.6 Å³ and up to 3.8, with transition metals' the worst, and 18 bindings with a vacancy by 0.07 eV and up to 0.2, and all three heats at saturation were 0.3 to 0.7 eV too high; no compound was checked; no magnet was checked in this functional."}, "notes": ["One atom of Si took the place of one of Rh or Y in a ferromagnetic supercell of 48 atoms that repeats every 9.6 Å, and the atoms were relaxed in the fixed cell. Each of three unlike sites was calculated.", "An element's sites are numbered in the order in which the structure lists them."], "caution": "The crystal's structure or ground state is in some doubt; see the notes after the results.", "structure": {"cell": {"a": 7.149, "b": 9.6, "c": 6.356}, "sites": [["Y", "4c", 0.0392, 0.25, 0.1407], ["Y", "8d", 0.1726, 0.0652, 0.6749], ["Rh", "4c", 0.3807, 0.25, 0.9435]], "relaxed_in": "r²SCAN", "starting_structure": "a calculated one from the Materials Project"}, "values": {"replaces": "Rh", "heat_of_solution_from_its_element_eV": -1.73, "chemical_potential_of_the_replaced_atom_for_that_heat_from_its_element_eV": -2.08, "heat_of_solution_at_saturation_eV": 0.36, "change_of_volume_Å3_per_solute_atom": 5.5}, "ground_state": {"method": "r²SCAN", "program": "dft", "energy_above_hull_meV_per_atom": 0, "magnetic_order": "ferromagnetic"}, "notes_on_the_results": {"notes": ["Its heat of solution on Rh is −1.73 eV, counted from Si (space group Fd-3m), so dissolving it gives off heat. That is for the growth of the host that favours the solute most, with a chemical potential, counted from the element at 0 K, of −2.08 eV for Rh, in equilibrium with elemental Y. The heat would be −0.14 eV on Y2 and 0.22 eV on Y1, in the growth that favours each. So those differences needn't be site preferences. The Si prefers the site of Rh to that of Y2 by 1.65 eV where the host is grown poorest in Rh, and the site of Rh to that of Y2 by 1.43 eV where it is poorest in Y. At saturation the heat on Rh is 0.36 eV, with chemical potentials, counted from the elements at 0 K, of −2.09 eV for Si and −2.08 eV for Rh, in equilibrium with elemental Y and solid Y₅Si₃ from the Materials Project. The higher the heat at saturation, the less dissolves.", "With the Si on Rh, relaxing moves the nearest atoms: 6 Y by 0.07 Å outwards on average. The Si stays on the site, and as nearest neighbours has 8 Y at 2.87 to 3.35 Å. By the cell's stress and the host's bulk modulus, each atom of Si would swell the crystal by 5.5 Å³, or 20% of a mean atom's volume. The Si has next to no moment. It changes the crystal's net moment by +0.50 μB.", "On Y2 the Si would change the volume by −17.3 Å³, ends 0.60 Å off the site, and has 2 Rh at 2.44 to 2.59 Å. On Y1 it would change the volume by −12.1 Å³, ends 0.95 Å off the site, and has 2 Rh at 2.50 Å.", "No site between the atoms was calculated. Each cell was relaxed again after the Si had been pushed 0.3 Å off its place, so that no symmetry could hold it. That gained no more than 0.02 eV. A lower form may still have been missed. Zero-point motion and the entropy of vibrations are left out.", "The remaining notes are on the crystal's structure and ground state.", "DFT often gives a metal weak moments that the real one lacks, so this one's may not be real."]}, "run_times": {"this_property": ["Choice of a supercell: 2 s on 16 vCPUs (AMD EPYC).", "r²SCAN single point, 6 runs (spin-polarised): from 5.6 min (16 atoms, 360 k-points) to 18 min (48 atoms, 120 k-points) on 16 vCPUs (AMD EPYC), summing to 65 min.", "r²SCAN relaxation in a fixed cell, 9 runs (48 atoms, 18 k-points, spin-polarised): from 3.8 min (4 steps) to 6.6 min (10 steps) on 16 vCPUs (AMD EPYC), summing to 44 min.", "Together these used 29 vCPU-hours.", "Its runs, timed or not, include those on the perfect crystal, but not any shared ones behind its elements' energies and its competing phases."]}}